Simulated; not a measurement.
{"reaction": "[Co(C₆H₅N₃)(H₂O)₅]²⁺ + C₆H₅N₃ ⇌ [Co(C₆H₅N₃)₂(H₂O)₄]²⁺ + H₂O", "what": "Binding of C₆H₅N₃, to give Co(II) with 2 × benzotriazole, at a net charge of +2", "ligand": {"name": "benzotriazole", "as_a_neutral_molecule": "C₆H₅N₃", "SMILES_without_its_movable_protons,_and_with_its_donors_numbered": "c12ccccc1[n-:1][n:2][n:3]2"}, "about": "An equilibrium in water at 25 °C and infinite dilution, of the sort that decides what wet etches, cleans and polishes dissolve and keep in solution. A complex here has one central atom, and is given in its lowest form found, with whatever number of bound waters that has. Ions and ligands are crossed to fill series, so many of these species would really precipitate, polymerise or react further, or form too slowly to be seen, and none of that is considered.", "series": ["Binding of C₆H₅N₃, to give M(II) with 2 × benzotriazole, at a net charge of +2", "Binding of L, with a charge of 0, to give Co(II) with 2 × L, at a net charge of +2", "Binding of C₆H₅N₃, to give Co(II) with n × benzotriazole, at a net charge of +2"], "method": {"solvent": "There are two models of the water, both inside a continuum. The fuller one gives each solute 12 explicit outer waters, beyond any that are bound to its centre. The other has no outer waters. The continuum has no hydrogen bonds, and hydrates small or highly charged ions too weakly, so without outer waters a reaction that neutralises charge is often too favourable by many powers of ten.", "structures": "The learned potential OrbMol-v2, with a cheap continuum and corrections from DFT, searched the number of bound waters, the donors, the protons' places, the shape and the conformation. The lowest forms were then relaxed in B3LYP-D4 by PySCF, in C-PCM water with SMD's radii, with def2-SVP on H to F, def2-TZVP on heavier atoms (less the main groups' f functions), and diffuse functions on N, chalcogens and halogens. They were ranked by their free energy in ωB97M-V, the main method, less 8 kJ/mol for each bound water, which is our estimate of its gain from outer waters. The lowest was given outer waters, as were any close second and any likely form with one or two more bound waters, which may last only among outer ones. The lowest of those was then taken, by that method and the potential's vibrations, or by DFT's own where those were in doubt. It's used in every method. The model with no outer waters uses the form from which that cluster was begun, which needn't be its own lowest. Except under its clusters, a species is described below as it is with no outer waters.", "outer_waters": "The learned potential searched about 250 arrangements of the outer waters on that form, and B3LYP-D4 relaxed the whole of the likeliest cluster in which the solute keeps its protons and ligands. Its vibrations are from one-sided differences of DFT's forces, less the potential's estimate of their anharmonic error. A solute X has the chemical potential of X(H₂O)₁₂, less that of (H₂O)₁₂ at a twelfth of the liquid's concentration. One minimum so stands for the liquid's many arrangements. Bound waters may come off as it relaxes, which leaves more than 12 outer ones, and those further ones are subtracted at water's own chemical potential. The solute's conformation isn't searched again among the waters, so it may keep an inner hydrogen bond that they would really open. A free ligand, or an ion with only water's ligands, usually has the mean of two or three independent searches. Any CCSD(T) value with outer waters is ωB97M-V's, plus what CCSD(T) changes in the reaction without them, in which each proton is for this counted as H₃O⁺ less H₂O. There is none if a species has another form among the waters.", "free_energies": "All methods share the terms for nuclear motion: a rigid rotor with B3LYP-D4's unscaled harmonic vibrations, from differences of its forces, with Grimme's free-rotor entropy for modes under about 100 cm⁻¹. Small imaginary wavenumbers, which waters' nearly free turns often give, count as real. The terms include the spin's multiplicity and the symmetry number, which for a complex and its clusters is that of its donors on the nearest ideal polyhedron, halved if it's chiral and its ligand isn't. A linear complex has the whole molecule's, if that is larger. Other forms, conformers and orbital degeneracy aren't counted. Solutes are at 1 mol/L, and water is the pure liquid.", "energies": "Final energies are single points by PySCF, in the def2-TZVPD basis with density fitting, in SMD's continuum of water at 25 °C, with SMD18's radii for Br and I and at least 2 Å for each metal. Elements past Kr have def2's scalar-relativistic core potentials, and there is no other relativity, no spin–orbit coupling and no counterpoise correction. The second continuum is C-PCM, with 1.2 times the van der Waals radii (1.32 Å for H, and at least 2.4 Å for metals) and no surface tensions. The values in a vacuum are on the same structures. There most ions with two or more negative charges don't bind their last electrons, which only the basis holds in. Open shells are unrestricted. Several fillings of the centre's open shell were tried where its levels lie close.", "water": "With outer waters, a water molecule's chemical potential is the step from (H₂O)₁₂ to (H₂O)₁₃, by the means of about 16 searches of each. Without them, it's that of one molecule in the continuum, at 55.34 mol/L.", "properties": "Charges, spins and Wiberg's bond orders are of ωB97M-V's orbitals in SMD, in intrinsic atomic orbitals that are built on the free atoms' Hartree–Fock orbitals. The frontier levels are that calculation's too, where the lowest empty one is often a diffuse state, and the dipole is about the centre of mass.", "tests": "Of 464 species that were searched again with twice the starts, 13 came out over 14 kJ/mol lower with outer waters, which is 2.5 powers of ten in a constant, and 13 as much higher. The largest fall was 25 kJ/mol. Of 925 searches of outer waters on ions that had several, 1 ended over 25 kJ/mol above their middle one, or the lower of two. Such a stray is left out, but wouldn't be noticed in a complex with a ligand, which nearly always has only one. In 189 reactions with no outer waters, ωB97M-V/def2-QZVPPD was 2.9 kJ/mol from the main method on average (4.2% of their free energies' mean size). In 189 reactions with no outer waters, ωB97M-V by Psi4 was 0.9 kJ/mol from the main method on average (1.3% of their free energies' mean size).", "runs": "The runs below include those on rival forms, whose warnings needn't apply to the forms that are used."}, "results": [{"model": "with 12 outer waters", "equation": "[Co(C₆H₅N₃)(H₂O)₅]²⁺ + C₆H₅N₃ ⇌ [Co(C₆H₅N₃)₂(H₂O)₄]²⁺ + H₂O", "known_error": "Against 553 binding constants that were measured, or follow from measured constants, ωB97M-V's values with 12 outer waters were 2.5 powers of ten off on average (50% of their mean size), with a mean error of +1.8. The other methods' average misses were: PBE0-D3(BJ) 3.3, r²SCAN-D4 2.9, CCSD(T) 2.5 (on 131). Between like-charged cases that differ only in the ion or the ligand, the 2741 changes were off by 67% of their measured mean size, and 92% of the 1754 of a power of ten or more had the right sign. Within one oxidation state, the 2708 changes were off by 67% of their measured mean size, and 92% of the 1736 of a power of ten or more had the right sign. The check of ωB97M-V, whose marks were 2 powers of ten, 50% and 85%, was missed. For the 270 with a ligand that we class, like this one, as binding by one donor, the mean error was +0.3, with a standard deviation of 1.9. For the 78 with this case's charges, the mean error was +2.4, with a standard deviation of 1.8. For the 52 with this ion, the mean error was +2.8, with a standard deviation of 2.4. Too few have this ligand to give an error for those.", "scatter": "Independent searches of one solute's outer waters scatter by about 6 kJ/mol, which here is a standard deviation of about 1.5 in the value.", "log₁₀ K of binding": {"ωB97M-V": 4.0, "PBE0-D3(BJ)": 2.8, "r²SCAN-D4": 3.2}, "agreement": "The 3 methods agree in sign, and span 1.2, or 30% of ωB97M-V's value. They share the structures and the model of the water, whose errors aren't in that spread."}, {"model": "with no outer waters", "equation": "[Co(C₆H₅N₃)(H₂O)₅]²⁺ + C₆H₅N₃ ⇌ [Co(C₆H₅N₃)₂(H₂O)₄]²⁺ + H₂O", "known_error": "Against 553 binding constants that were measured, or follow from measured constants, ωB97M-V's values with no outer waters were 9.3 powers of ten off on average (185% of their mean size), with a mean error of +9.3. The other methods' average misses were: PBE0-D3(BJ) 10.0, r²SCAN-D4 10.1, LC-ωPBE-D3(BJ) 10.4, CCSD(T) 9.1 (on 188). Between like-charged cases that differ only in the ion or the ligand, the 2741 changes were off by 121% of their measured mean size, and 93% of the 1754 of a power of ten or more had the right sign. Within one oxidation state, the 2708 changes were off by 120% of their measured mean size, and 93% of the 1736 of a power of ten or more had the right sign. The check of ωB97M-V, whose marks were 2 powers of ten, 50% and 85%, was missed. For the 270 with a ligand that we class, like this one, as binding by one donor, the mean error was +6.9, with a standard deviation of 5.1. For the 78 with this case's charges, the mean error was +4.3, with a standard deviation of 3.5. For the 52 with this ion, the mean error was +7.8, with a standard deviation of 5.1. Too few have this ligand to give an error for those.", "log₁₀ K of binding": {"ωB97M-V": 1.9, "PBE0-D3(BJ)": 1.8, "r²SCAN-D4": 1.9, "LC-ωPBE-D3(BJ)": 3.0}, "agreement": "The 4 methods agree in sign, and span 1.2, or 63% of ωB97M-V's value. They share the structures and the model of the water, whose errors aren't in that spread.", "in_another_continuum": {"ωB97M-V in C-PCM": 3.5}}], "free_energy's_parts_kJ_per_mol": {"ωB97M-V energy in a vacuum": -120.8, "ωB97M-V SMD solvation": 90.0, "B3LYP-D4 nuclear motion, with spin and symmetry": 19.9, "total with no outer waters": -10.9, "ωB97M-V change to the model with outer waters": -11.9, "total with 12 outer waters": -22.9}, "species": [{"species": "[Co(C₆H₅N₃)(H₂O)₅]²⁺", "spin": "quartet", "spins_tried": ["quartet"], "ωB97M-V_⟨S²⟩": 3.755, "coordination_number": 6, "shape": "octahedral", "opposite_each_other": ["H₂O and H₂O", "H₂O and H₂O", "H₂O and ring N (like atom 1) of C₆H₅N₃"], "bonds_to_the_centre": [{"donor": "ring N (like atom 1) of C₆H₅N₃", "B3LYP-D4_lengths_Å": [2.103], "ωB97M-V_bond_orders": [0.21]}, {"donor": "H₂O", "B3LYP-D4_lengths_Å": [2.126, 2.128, 2.131, 2.137, 2.145], "ωB97M-V_bond_orders": [0.16, 0.16, 0.15, 0.15, 0.15]}], "ωB97M-V_charges_e": {"Co": 1.42, "C₆H₅N₃": 0.14, "H₂O, on average": 0.09}, "ωB97M-V_spin_on_the_centre": 2.79, "the_ligands'_movable_protons_are_on": {"ring N (like atom 1)": 1}, "most_positive_proton": {"on": "O", "ωB97M-V_charge_e": 0.435, "B3LYP-D4_bond_length_Å": 0.971}, "ωB97M-V_levels_eV": {"highest filled": -9.309, "lowest empty": 0.078}, "ωB97M-V_dipole_D": 7.58, "ωB97M-V_SMD_solvation_energy_kJ_per_mol": -794.7, "B3LYP-D4_zero_point_energy_kJ_per_mol": 608.3, "symmetry_number": 4, "searched": {"relaxations by the learned potential": 880, "constitutions ranked by DFT": 56, "forms that DFT began to relax": 19}, "its_clusters_with_outer_waters": [{"hydrogen_bonds_given_to_the_outer_waters": 11, "hydrogen_bonds_taken_from_them": 4, "ωB97M-V_charge_on_them_e": 0.54, "B3LYP-D4_bonds_to_the_centre_Å": {"ring N (like atom 1) of C₆H₅N₃": [2.135], "H₂O": [2.085, 2.109, 2.168, 2.18, 2.2]}, "ωB97M-V_chemical_potential_less_that_with_no_outer_waters_kJ_per_mol": -12.4}]}, {"species": "C₆H₅N₃", "spin": "singlet", "the_ligands'_movable_protons_are_on": {"ring N (like atom 1)": 1}, "most_positive_proton": {"on": "N", "ωB97M-V_charge_e": 0.377, "B3LYP-D4_bond_length_Å": 1.019}, "ωB97M-V_most_negative_donor's_charge_e": -0.27, "ωB97M-V_levels_eV": {"highest filled": -8.981, "lowest empty": 0.652}, "ωB97M-V_dipole_D": 5.94, "ωB97M-V_SMD_solvation_energy_kJ_per_mol": -43.2, "B3LYP-D4_zero_point_energy_kJ_per_mol": 279.1, "symmetry_number": 1, "searched": {"relaxations by the learned potential": 176, "constitutions ranked by DFT": 2, "forms that DFT began to relax": 2}, "its_clusters_with_outer_waters": [{"hydrogen_bonds_given_to_the_outer_waters": 1, "hydrogen_bonds_taken_from_them": 2, "ωB97M-V_charge_on_them_e": -0.08, "ωB97M-V_chemical_potential_less_that_with_no_outer_waters_kJ_per_mol": 19.0}, {"hydrogen_bonds_given_to_the_outer_waters": 1, "hydrogen_bonds_taken_from_them": 2, "ωB97M-V_charge_on_them_e": -0.08, "ωB97M-V_chemical_potential_less_that_with_no_outer_waters_kJ_per_mol": 19.6}, {"hydrogen_bonds_given_to_the_outer_waters": 1, "hydrogen_bonds_taken_from_them": 2, "ωB97M-V_charge_on_them_e": -0.07, "ωB97M-V_chemical_potential_less_that_with_no_outer_waters_kJ_per_mol": 11.4}]}, {"species": "[Co(C₆H₅N₃)₂(H₂O)₄]²⁺", "spin": "quartet", "spins_tried": ["quartet"], "ωB97M-V_⟨S²⟩": 3.755, "coordination_number": 6, "shape": "octahedral", "opposite_each_other": ["H₂O and H₂O", "H₂O and ring N (like atom 1) of C₆H₅N₃", "H₂O and ring N (like atom 1) of C₆H₅N₃"], "bonds_to_the_centre": [{"donor": "ring N (like atom 1) of C₆H₅N₃", "B3LYP-D4_lengths_Å": [2.101, 2.11], "ωB97M-V_bond_orders": [0.21, 0.2]}, {"donor": "H₂O", "B3LYP-D4_lengths_Å": [2.129, 2.147, 2.154, 2.158], "ωB97M-V_bond_orders": [0.16, 0.15, 0.15, 0.14]}], "ωB97M-V_charges_e": {"Co": 1.41, "C₆H₅N₃, on average": 0.13, "H₂O, on average": 0.09}, "ωB97M-V_spin_on_the_centre": 2.78, "the_ligands'_movable_protons_are_on": {"ring N (like atom 1)": 2}, "most_positive_proton": {"on": "O", "ωB97M-V_charge_e": 0.435, "B3LYP-D4_bond_length_Å": 0.971}, "ωB97M-V_levels_eV": {"highest filled": -9.241, "lowest empty": 0.067}, "ωB97M-V_dipole_D": 11.24, "ωB97M-V_SMD_solvation_energy_kJ_per_mol": -717.2, "B3LYP-D4_zero_point_energy_kJ_per_mol": 826.2, "symmetry_number": 2, "searched": {"relaxations by the learned potential": 196, "constitutions ranked by DFT": 24, "forms that DFT began to relax": 9}, "other_forms": [{"form": "[Co(C₆H₅N₃)₂(H₂O)₃]²⁺", "spin": "quartet", "shape": "trigonal bipyramidal", "donors": {"ring N (like atom 1) of C₆H₅N₃": 2, "H₂O": 3}, "the_ligands'_movable_protons_are_on": {"ring N (like atom 1)": 2}, "free_energy_above_it_with_no_outer_waters_kJ_per_mol": {"ωB97M-V": 25.5, "PBE0-D3(BJ)": 16.7, "r²SCAN-D4": 22.2, "LC-ωPBE-D3(BJ)": 17.5}}], "B3LYP-D4_harmonic_wavenumbers_cm⁻¹": "34i 21 30 41 51 65 78 91 97 106 117 120 127 129 132 142 145 153 157 190 195 227 233 256 285 297 302 307 323 372 378 404 412 438 440 448 452 538 549 549 559 565 570 582 583 647 647 648 654 711 713 774 776 797 797 800 801 885 886 915 915 990 991 1015 1017 1032 1033 1050 1052 1132 1134 1146 1148 1174 1179 1264 1264 1303 1304 1319 1321 1350 1358 1424 1426 1433 1434 1484 1486 1542 1542 1572 1573 1584 1585 1646 1646 1680 1680 3194 3195 3205 3205 3221 3221 3234 3240 3573 3576 3743 3748 3750 3752 3824 3824 3828 3829", "B3LYP-D4_atoms_Å": "Co 0.000 0.000 0.000; C -2.378 1.989 -2.991; C -3.028 3.124 -3.504; C -2.746 4.322 -2.866; C -1.848 4.398 -1.766; C -1.204 3.279 -1.266; C -1.488 2.054 -1.900; N -1.065 0.768 -1.651; N -1.621 -0.044 -2.502; N -2.402 0.661 -3.308; H -3.715 3.058 -4.348; H -3.225 5.238 -3.217; H -1.664 5.372 -1.306; H -0.513 3.339 -0.426; C -2.482 2.612 2.342; C -3.696 3.269 2.599; C -4.781 2.851 1.843; C -4.670 1.816 0.873; C -3.471 1.167 0.626; C -2.360 1.587 1.382; N -1.038 1.199 1.378; N -0.377 1.900 2.254; N -1.216 2.740 2.837; H -3.774 4.060 3.345; H -5.752 3.327 1.995; H -5.560 1.528 0.310; H -3.391 0.372 -0.113; O 1.572 1.431 -0.113; O -1.484 -1.555 0.136; O 1.051 -1.036 1.560; O 1.160 -1.151 -1.410; H -2.923 0.188 -4.046; H -0.872 3.376 3.558; H 2.004 1.664 0.724; H 2.289 1.202 -0.727; H -1.806 -1.880 -0.721; H -1.205 -2.344 0.628; H 0.703 -0.920 2.459; H 1.997 -0.828 1.623; H 0.653 -1.562 -2.129; H 1.684 -1.871 -1.022", "its_clusters_with_outer_waters": [{"hydrogen_bonds_given_to_the_outer_waters": 10, "hydrogen_bonds_taken_from_them": 3, "ωB97M-V_charge_on_them_e": 0.45, "B3LYP-D4_bonds_to_the_centre_Å": {"ring N (like atom 1) of C₆H₅N₃": [2.14, 2.152], "H₂O": [2.107, 2.138, 2.142, 2.183]}, "ωB97M-V_chemical_potential_less_that_with_no_outer_waters_kJ_per_mol": -16.6}], "the_first_cluster's_B3LYP-D4_atoms_Å": "Co 0.000 0.000 0.000; C -2.791 1.572 -2.915; C -3.586 2.626 -3.400; C -3.346 3.871 -2.842; C -2.349 4.072 -1.848; C -1.562 3.035 -1.377; C -1.801 1.759 -1.928; N -1.254 0.524 -1.668; N -1.836 -0.360 -2.429; N -2.748 0.236 -3.180; H -4.348 2.465 -4.163; H -3.936 4.728 -3.175; H -2.202 5.078 -1.447; H -0.795 3.194 -0.622; C -2.808 2.532 2.129; C -4.088 3.075 2.330; C -5.125 2.443 1.662; C -4.908 1.310 0.831; C -3.646 0.771 0.640; C -2.580 1.407 1.305; N -1.224 1.176 1.303; N -0.651 2.060 2.064; N -1.562 2.874 2.568; H -4.247 3.945 2.968; H -6.143 2.824 1.776; H -5.765 0.853 0.333; H -3.483 -0.100 0.007; O 1.326 1.618 -0.443; O -1.276 -1.650 0.487; O 1.281 -0.499 1.596; O 1.161 -1.358 -1.255; H -3.316 -0.327 -3.855; H -1.215 3.663 3.143; H 1.625 2.131 0.339; H 2.162 1.401 -0.924; H -1.221 -2.391 -0.147; H -1.105 -2.020 1.388; H 1.055 -0.274 2.524; H 2.227 -0.286 1.444; H 0.542 -2.052 -1.585; H 1.846 -1.858 -0.740; O 3.988 1.401 3.018; H 3.742 0.912 3.818; H 4.036 0.720 2.309; O 0.241 4.756 3.637; H 1.004 4.321 3.206; H 0.464 4.773 4.581; O 1.523 -3.986 2.139; H 2.048 -4.199 2.926; H 0.753 -3.470 2.477; O -0.685 -2.529 2.993; H -1.356 -2.987 3.521; H -0.416 -1.738 3.516; O 1.965 2.995 1.994; H 2.663 2.441 2.419; H 1.115 2.536 2.173; O -4.281 -1.208 -4.970; H -4.767 -1.947 -4.569; H -3.768 -1.614 -5.688; O 0.330 -0.234 4.165; H 0.889 -0.338 4.951; H -0.231 0.535 4.348; O 3.971 -0.308 0.843; H 3.952 0.161 -0.021; H 3.791 -1.251 0.628; O -0.926 -2.966 -1.966; H -1.388 -2.178 -2.337; H -1.007 -3.676 -2.619; O 2.978 -2.789 0.183; H 2.471 -3.237 0.911; H 3.445 -3.492 -0.292; O 3.715 1.009 -1.603; H 3.431 0.494 -2.401; H 4.270 1.736 -1.923; O 2.559 -0.558 -3.482; H 1.972 -0.860 -2.747; H 1.984 -0.050 -4.074"}], "run_times": ["a search by a learned potential (OrbMol-v2, with a cheap continuum), with single points by B3LYP-D4 in C-PCM water in PySCF, 2 runs (33 atoms): 611 to 902 s each on 16 vCPUs (AMD EPYC, Intel Xeon).", "relaxation of the likeliest forms by B3LYP-D4 in C-PCM water, in PySCF, 3 runs (30 to 33 atoms): 407 to 3,528 s each on 16 vCPUs (AMD EPYC, Intel Xeon).", "a search by a learned potential (OrbMol-v2, with a cheap continuum), with single points and forces by B3LYP-D4 in C-PCM water in PySCF, 3 runs (33 to 44 atoms): 1,127 to 4,493 s each on 16 vCPUs (AMD EPYC).", "a search by a learned potential (OrbMol-v2, with a cheap continuum), with single points by B3LYP-D4 in C-PCM water in PySCF, 2 runs (3 to 14 atoms): 18 to 173 s each on 8 vCPUs (AMD EPYC).", "relaxation of the likeliest forms by B3LYP-D4 in C-PCM water, in PySCF, 2 runs (3 to 14 atoms): 17 to 103 s each on 4 vCPUs (AMD EPYC).", "vibrations by B3LYP-D4 in C-PCM water, in PySCF, 2 runs (3 to 14 atoms): 5 to 401 s each on 4 vCPUs (AMD EPYC).", "def2-TZVPD single points in PySCF, in four functionals in SMD water, and in ωB97M-V also in C-PCM and a vacuum, 2 runs (3 to 14 atoms): 11 to 307 s each on 4 vCPUs (AMD EPYC).", "def2-TZVPD single points in PySCF, in four functionals in SMD water, and in ωB97M-V also in C-PCM and a vacuum, 4 runs (30 to 33 atoms): 1,140 to 1,445 s each on 8 vCPUs (Intel Xeon).", "vibrations by B3LYP-D4 in C-PCM water, in PySCF, 6 runs (30 to 41 atoms): 1,063 to 1,910 s each on 32 vCPUs (AMD EPYC).", "a search of outer waters by a learned potential (OrbMol-v2, with a cheap continuum), 5 runs (50 to 77 atoms): 1,027 to 2,472 s each on 32 vCPUs (AMD EPYC).", "relaxation with outer waters by B3LYP-D4 in C-PCM water, in PySCF, 2 runs (66 to 77 atoms): 2,899 to 5,836 s each on 32 vCPUs (AMD EPYC, Intel Xeon).", "vibrations with outer waters by B3LYP-D4 in C-PCM water, in PySCF, 23 runs (50 to 77 atoms): 1,050 to 4,602 s each on 32 vCPUs (AMD EPYC, Intel Xeon).", "def2-TZVPD single points in PySCF, in three functionals in SMD water (66 atoms): 2,336 s on 32 vCPUs (Intel Xeon).", "relaxation with outer waters by B3LYP-D4 in C-PCM water, in PySCF, 3 runs (50 atoms): 621 to 928 s each on 16 vCPUs (AMD EPYC).", "def2-TZVPD single points in PySCF, in three functionals in SMD water, 3 runs (50 atoms): 852 to 1,136 s each on 16 vCPUs (AMD EPYC, Intel Xeon).", "relaxation of the likeliest forms by B3LYP-D4 in C-PCM water, in PySCF (41 atoms): 7,098 s on 32 vCPUs (AMD EPYC).", "def2-TZVPD single points in PySCF, in four functionals in SMD water, and in ωB97M-V also in C-PCM and a vacuum, 4 runs (38 to 41 atoms): 1,933 to 2,797 s each on 16 vCPUs (AMD EPYC).", "def2-TZVPD single points in PySCF, in three functionals in SMD water (77 atoms): 2,932 s on 60 vCPUs (AMD EPYC)."]}